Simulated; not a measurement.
{"formula": "Ca7Ni4Ge13", "space_group": "P4/m", "property": "relaxed structure and formation energy", "method": {"name": "r²SCAN", "program": "dft", "known_error": "On alloys and other crystals with few anions or none in our tests, it missed measured formation enthalpies by 0.05 eV per atom and volumes by 1.5% on average. Its competing phases and elements may have used any of our builds. Put on one zero, their energies agreed within 0.13 meV per atom in nine of ten, but about one magnetic run in fifty ended in another state."}, "notes": ["A learned potential took the relaxation's first steps, and DFT finished it. No distortion of lower symmetry was looked for, except any that an order of spins or orbitals brings, so the crystal may be unstable against one.", "The hull is built from a list of measured and predicted phases of these elements, in the same method. Most of those were relaxed by a learned potential and then loosely by DFT, which in a few left the potential's cell as it was.", "In our tests the cohesive energies of 22 transition metals missed by 0.4 eV per atom on average, and a compound carries its elements' errors in proportion.", "The states at the Fermi level are averaged over about 0.1 eV.", "A label such as Ca1 counts that element's sites, in the structure's order.", "The formation energy is relative to fcc Ca, ferromagnetic fcc Ni and diamond Ge.", "Our list of phases has no other structure of this formula, so none was compared."], "values": {"formation_energy_eV_per_atom": -0.529, "energy_above_hull_meV_per_atom": 54, "cohesive_energy_eV_per_atom": 4.01, "band_gap_eV": 0.0, "states_at_fermi_level_per_eV_per_atom": 0.42, "unenhanced_sommerfeld_coefficient_mJ_per_K2_per_mol_of_atoms": 0.98, "density_g_per_cm3": 5.3, "volume_Å3_per_atom": 19.07, "magnetic_order": "none", "dimensions_of_bonding": 3, "is_polar": false, "nearest_neighbours_Å": {"Ni–Ge": 2.38, "Ge–Ge": 2.51, "Ca–Ge": 2.97}, "neighbours": {"Ca1": "12 Ge (8 at 3.00 and 4 at 3.19 Å) and 4 Ni at 3.10 Å", "Ca2": "10 Ge (4 at 3.07, 2 at 3.28 and 4 at 3.30 Å) and 4 Ni at 3.36 Å", "Ca3": "9 Ge at 2.97 to 3.24 Å, 2 Ni at 3.17 Å and 2 Ca at 3.42 Å", "Ni": "5 Ge (3 at 2.38, 1 at 2.41 and 1 at 2.44 Å) and 5 Ca (1 at 3.10, 2 at 3.17 and 2 at 3.36 Å)", "Ge1": "4 Ge at 2.97 Å and 8 Ca at 3.24 Å", "Ge2": "2 Ni at 2.38 and 2.44 Å, 1 Ge at 2.51 Å and 5 Ca (2 at 3.15, 1 at 3.19 and 2 at 3.30 Å) [4 more Ge at 3.04 to 3.20 Å]", "Ge3": "1 Ni at 2.41 Å, 2 Ge at 2.51 and 2.97 Å and 6 Ca (2 at 2.97, 2 at 3.07 and 2 at 3.08 Å)", "Ge4": "2 Ni at 2.38 Å (129° apart), 6 Ge (2 at 2.95, 2 at 3.04 and 2 at 3.20 Å) and 4 Ca (2 at 3.00, 1 at 3.11 and 1 at 3.28 Å)"}, "lowest_mixture_of_other_formulas": [{"formula": "CaNiGe2", "space_group": "Cmcm", "share_of_atoms": 0.667, "formation_energy_eV_per_atom": -0.57, "structure_is_from": "the Materials Project"}, {"formula": "CaGe2", "space_group": "R-3m", "share_of_atoms": 0.25, "formation_energy_eV_per_atom": -0.56, "structure_is_from": "the Materials Project"}, {"formula": "CaGe", "space_group": "Cmcm", "share_of_atoms": 0.083, "formation_energy_eV_per_atom": -0.757, "structure_is_from": "the Materials Project"}], "energy_above_that_mixture_meV_per_atom": 54}, "structure": {"cell": {"a": 10.315, "c": 4.301}, "sites": [["Ca", "1a", 0, 0, 0], ["Ca", "2f", 0, 0.5, 0.5], ["Ca", "4k", 0.334, 0.334, 0.5], ["Ni", "4j", 0.1147, 0.2778, 0], ["Ge", "1c", 0.5, 0.5, 0], ["Ge", "4j", 0.116, 0.7134, 0], ["Ge", "4j", 0.2124, 0.4901, 0], ["Ge", "4k", 0.0692, 0.19, 0.5]], "relaxed_in": "r²SCAN", "before_relaxation": {"source": "a guess, made by putting other elements into another crystal's structure, and relaxing or resizing it with learned potentials", "space_group": "P4/m", "cell": {"a": 10.301, "c": 4.346}, "sites": [["Ca", "1a", 0, 0, 0], ["Ca", "2f", 0, 0.5, 0.5], ["Ca", "4k", 0.3312, 0.333, 0.5], ["Ni", "4j", 0.1116, 0.2788, 0], ["Ge", "1c", 0.5, 0.5, 0], ["Ge", "4j", 0.1187, 0.7164, 0], ["Ge", "4j", 0.2138, 0.4913, 0], ["Ge", "4k", 0.0642, 0.1924, 0.5]]}}, "notes_on_the_results": {"notes": ["The relaxed crystal is itself among the listed phases, one built by analogy with a form of Ca₇Ni₄Sn₁₃.", "No lower state came from starting with parallel or opposed spins."]}, "run_times": {"relaxation_and_ground_state": ["The learned potential PET-OMat, first guess at the structure, which DFT may not use (24 atoms): 10 s on 4 vCPUs (AMD EPYC).", "r²SCAN single point, 3 runs (24 atoms): from 15 s (80 k-points, light settings) to 44 s (72 k-points, light settings) on 4 vCPUs, summing to 75 s.", "r²SCAN single point, 11 runs: from 8 s (24 atoms, 90 k-points, light settings) to 58 s (24 atoms, 72 k-points, spin-polarised, light settings) on 16 vCPUs (Intel Xeon), summing to 6.3 min.", "r²SCAN relaxation (24 atoms, 80 k-points, 5 steps): 32 s on 16 vCPUs (Intel Xeon).", "r²SCAN single point with band energies (24 atoms, 108 k-points, bands at 90 k-points): 56 s on 16 vCPUs (Intel Xeon).", "Together these used 2.2 vCPU-hours."]}}